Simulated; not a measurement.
{"formula": "Be3Mn4Ge3O12S", "space_group": "P-43n", "property": "orbital make-up of the electronic states", "method": {"name": "r²SCAN+U (U = 1.7 eV on Mn), with Löwdin's projections of the states", "program": "our DFT code", "known_error": "In our tests on eleven compounds of Cr to Ni, VASP's U, which acts on other orbitals than our DFT code's, gave the d states 1 to 9 points more of the valence edge, in one made the lowest empty state another band's, and moved the d states' centre up by up to 0.4 eV and the anion's p down by up to 0.6 in the five where those were compared, while another choice of orbitals often changes a share by 10 to 60% of itself."}, "notes": ["Our DFT code projects the states on free atoms' orbitals, made orthogonal by Löwdin's method, and our own script averages over energy, so counts and shares are approximate.", "A shell's centre is the mean energy of the middle 80% of its filled states, over all its element's atoms, and its marks are the means around their 10% and 90% points. Its count includes its share of the bonds, so a formally empty shell has one too.", "What a shell has below the lowest energy that is counted, as in the 2s bands of N, O and F, is left out, so its count can be short.", "Energies are from the valence-band top, and states are counted down to −12 eV, or −17 for Ge 4s. A shell may have gaps between its marks, so its centre is a mean and needn't be a level. Weight in a distant band can pull a mark far out, and the centre too.", "The U lowers the filled states of the shell that it acts on and raises the empty ones, so these figures depend on its size.", "The shares of the highest filled and the lowest empty state are means over any states that are degenerate with them. Those within 0.3 eV can differ, since a flatter band nearby can outweigh that state.", "The remaining notes are on the crystal's structure and ground state.", "In our tests on oxides, the gap in r²SCAN with a U missed measured ones by 0.5 eV on average, and was about as often too wide as too narrow.", "r²SCAN+U can choose the wrong magnetic order, or give one to a crystal that really has none."], "caution": "Some of these results are doubtful; see the notes after them.", "values": {"filled_shells": {"Mn 3d": {"electrons_per_atom": 5.2, "centre_eV": -2.08, "lower_mark_eV": -4.2, "upper_mark_eV": -0.4}, "Ge 4s": {"electrons_per_atom": 0.5, "centre_eV": -7.97, "lower_mark_eV": -8.1, "upper_mark_eV": -6.4}, "Ge 4p": {"electrons_per_atom": 1.0, "centre_eV": -4.93, "lower_mark_eV": -6.0, "upper_mark_eV": -2.6}, "O 2p": {"electrons_per_atom": 5.1, "centre_eV": -3.4, "lower_mark_eV": -6.2, "upper_mark_eV": -1.2}, "S 3p": {"electrons_per_atom": 5.2, "centre_eV": -1.87, "lower_mark_eV": -3.5, "upper_mark_eV": -0.1}}, "shares_within_0.3_eV_of_the_valence_band_top_percent": {"Mn 3d": 43, "O 2p": 26, "S 3p": 26, "the rest": 5}, "shares_within_0.3_eV_of_the_conduction_band_bottom_percent": {"Ge 4s": 11, "O 2p": 7, "Mn 3d": 1, "S 3p": 1, "Ge 4p": 1, "the rest": 80}, "shares_of_the_highest_filled_state_percent": {"Mn 3d": 40, "S 3p": 31, "O 2p": 25, "the rest": 4}, "shares_of_the_lowest_empty_state_percent": {"Ge 4s": 11, "O 2p": 5, "Mn 3d": 1, "S 3p": 1, "the rest": 83}}, "structure": {"cell": {"a": 8.458}, "sites": [["Be", "6c", 0.25, 0.5, 0], ["Mn", "8e", 0.1676, 0.1676, 0.1676], ["Ge", "6d", 0.25, 0, 0.5], ["O", "24i", 0.0916, 0.3545, 0.6346], ["S", "2a", 0, 0, 0]], "relaxed_in": "r²SCAN+U (U = 1.7 eV on Mn)", "starting_structure": "a calculated one from the Materials Project"}, "ground_state": {"method": "r²SCAN+U", "program": "our DFT code", "energy_above_hull_meV_per_atom": 0, "magnetic_order": "antiferromagnetic"}, "notes_on_the_results": {"notes": ["The rest of the states lies in shells that aren't named, such as most elements' outer s, or in no orbital, as between the atoms. At the conduction-band bottom it is so large that the named shells are a poor description. Most metals' empty p shells aren't projected on, so their neighbours' counts and shares take in part of that weight."]}, "run_times": {"this_property": ["Our DFT code, r²SCAN+U single point with density of states (46 atoms, 3×3×3 k-mesh, 7×7×7 k-mesh for the density of states, spin-polarised): 5.0 min on 16 vCPUs (AMD EPYC)."]}}